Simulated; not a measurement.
{"formula": "BaAu2S2", "space_group": "I4_1/amd", "property": "lattice thermal conductivity", "of": {"temperature_K": 600}, "method": {"name": "the phonons' Boltzmann equation with three-phonon, four-phonon and isotope scattering, and wave-like tunnelling between branches, on forces from r²SCAN+rVV10", "program": "The DFT code, phono3py 4.13 and FourPhonon 1.3, with our own scripts for the force constants", "known_error": "In our tests near 300 K, some in PBEsol, crystals that were too anharmonic for this method or had imaginary modes came out at 0.3 to 4 times the measured value."}, "notes": ["Wavevectors q are in the reciprocal axes of the conventional cell.", "The values leave out spin–orbit coupling.", "The remaining notes are on the crystal's structure and ground state.", "The gap in r²SCAN+rVV10 is typically 20 to 30% too narrow, by our tests."], "caution": "Some of these results are doubtful; see the notes after them.", "values": {"conductivity_W_per_m_K": null}, "structure": {"origin_choice": 2, "cell": {"a": 6.411, "c": 12.801}, "sites": [["Ba", "4a", 0, 0.75, 0.125], ["Au", "8d", 0, 0, 0.5], ["S", "8e", 0, 0.25, 0.1201]], "relaxed_in": "r²SCAN+rVV10", "starting_structure": "a measured one from the Crystallography Open Database"}, "ground_state": {"method": "r²SCAN+rVV10", "program": "dft", "energy_above_hull_meV_per_atom": 0, "magnetic_order": "none"}, "notes_on_the_results": {"notes": ["The conductivity isn't settled, since in displacements as large as thermal motion's at 600 K the cubic forces are 34.0% of the harmonic ones, and we trust force constants of the lattice at rest only up to 30%. Its phonons' widths are on average 5.8% of their frequencies. The fitted force constants give no imaginary phonon.", "The solution itself came to 0.74 W/(m K), as a mean over directions. That and the figures below may be far off, and count as no values. In our tests, crystals that were too anharmonic mostly came out at 0.4 to 0.9 times their measured conductivities, but CuI at 4 times. The force constants were fitted to the forces in 82 randomly displaced supercells, with Born charges found by perturbation theory with r²SCAN.", "By direction, the solution came to 0.85 W/(m K) in the plane of a and b, and 0.52 along c.", "The heat capacity is 1.55 MJ/(m³ K). In displacements as large as classical thermal motion's, the cubic forces are 34% of the harmonic ones. The strongest bonds set that figure, which says little of a loosely held atom. Over all the modes, most of which carry little heat, the phonons' widths are on average 5.8% of their frequencies, and would be 2.9% without four-phonon scattering. Four-phonon collisions make 33% of the scattering of those that carry the heat.", "Half of the heat is carried by phonons below 34 cm⁻¹, and nine tenths below 73, in a spectrum that reaches 362 and whose widest gap runs from 226 to 309. Half is carried by free paths of over 3.8 nm, in modes that hold 5.1% of the heat capacity. Half is carried by phonons that are faster than 1.1 km/s, and half by those that live longer than 3.5 ps. These medians follow whichever modes still carry the heat, so more scattering can raise them.", "By frequency, in steps of 10 cm⁻¹ from zero, the shares of the heat are 6, 17, 17, 19, 16, 8, 6, 5 and 1%, with 5% above 90. By branch, counted from the lowest at each wavevector, the first 6 carry 15, 15, 17, 8, 7 and 6%, and the other 24 together 33%.", "These are the 8 modes with the largest shares of the heat on this mesh of 810 wavevectors, each with its number of equivalent wavevectors, its frequency, speed and lifetime, and their joint share: branch 3 at q = (1/9, 0, 0), ×4, 17 cm⁻¹, 2.6 km/s, 12 ps, 2.2%; branch 1 at q = (1/9, 0, 0), ×4, 5 cm⁻¹, 0.78 km/s, 120 ps, 1.9%; branch 3 at q = (1/9, 0, 1/5), ×8, 22 cm⁻¹, 2.7 km/s, 5.3 ps, 1.7%; branch 3 at q = (1/9, 1/9, 0), ×4, 19 cm⁻¹, 2.1 km/s, 17 ps, 1.6%; branch 2 at q = (1/9, 0, 0), ×4, 5 cm⁻¹, 1.0 km/s, 58 ps, 1.6%; branch 3 at q = (1/9, 1/9, 1/5), ×8, 24 cm⁻¹, 2.4 km/s, 6.7 ps, 1.5%; branch 2 at q = (1/9, 0, 1/5), ×8, 14 cm⁻¹, 1.6 km/s, 11 ps, 1.3%; branch 1 at q = (1/9, 0, 1/5), ×8, 6 cm⁻¹, 0.80 km/s, 35 ps, 1.0%. The modes nearest Γ also stand for the longer waves that the mesh misses, so their shares, and those of the lowest frequencies, depend on the mesh. The four-phonon rates are sampled at random, so the lifetime and share of a mode that is scattered mostly that way can be far off.", "It would be 46% higher without four-phonon scattering, the same with one isotope of each element, and 2% lower by relaxation times, which treat every collision as resisting the flow. Tunnelling between modes gives 24% of it, or 0.18 W/(m K), which is left out of the shares of the heat above. Our own correction for the longest sound waves, which phono3py's mesh samples poorly, gives 5% of the conductivity. In grains of 100 nm, whose walls scatter every phonon, it is 0.69 W/(m K), or 93% as much. Of the heat in those grains, tunnelling aside, half is carried below 37 cm⁻¹ and nine tenths below 74, and the lowest three branches carry 44%. With the bulk crystal's tunnelling, the conductivity within such a grain is 0.79 W/(m K) along a, 0.79 along b and 0.49 along c. Tunnelling isn't calculated again for the mean values without four-phonon scattering, with one isotope of each element and in grains, but is held at 0.18 W/(m K).", "By the fitted force constants, the lowest optical mode at Γ is 28 cm⁻¹, moving the atoms mostly perpendicular to c, with 70% of its kinetic energy on Au and 22% on Ba; and the lowest mode of the waves that double the cell, at the zone-boundary point q = (0, 0, 1), is 11 cm⁻¹, moving the atoms mostly perpendicular to c, with 62% of its kinetic energy on Ba, 22% on Au and 16% on S. Under 40 cm⁻¹ the fit can be off by tens of cm⁻¹, and can hide a weak instability.", "At 600 K its phonons are strongly damped. Heat then also shifts their frequencies, which is left out, and can change the value by a third or more.", "In its harmonic spectrum, by frozen waves, a mode at Γ or on the zone's boundary is too soft, beside the calculation's noise, to be sure of its frequency or that it's real."]}, "run_times": {"this_property": ["Drawing of randomly displaced supercells: 1 s on 4 vCPUs (AMD EPYC).", "r²SCAN+rVV10 single point, 86 runs: from 10 s (40 atoms, 2×2×2 k-mesh) to 29 s (50 atoms, 12 k-points) on 16 vCPUs (AMD EPYC), summing to 23 min.", "r²SCAN DFPT permittivity and Born charges with their ground state (10 atoms, 75 k-points, further k-points of its own for the field's response): 20 s on 16 vCPUs (AMD EPYC).", "phono3py and FourPhonon, phonon Boltzmann transport with three-phonon scattering and randomly sampled four-phonon processes, after a fit of force constants to given forces (10 atoms, 810 three-phonon q-points): 2.3 min on 16 vCPUs (AMD EPYC).", "Together these used 6.8 vCPU-hours."]}}